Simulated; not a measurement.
{"formula": "C18H18Eu2N2O22", "space_group": "P-1", "property": "band gap", "method": {"name": "HSE06, without phonons or spin–orbit coupling", "program": "dft", "known_error": "We have no test on trivalent europium, whose empty 4f level may set the gap, and in our tests on three chalcogenides of divalent europium, whose gaps start from 4f levels, HSE06 was 1 to 1.5 eV narrower than the measured gap."}, "notes": ["HSE06 with spin–orbit coupling isn't set up here for magnets.", "Spin–orbit coupling, which is left out, splits a partly filled f shell, and may change this gap markedly.", "Coordinates of k are in the reciprocal axes of the conventional cell.", "The remaining notes are on the crystal's structure and ground state.", "r²SCAN puts Eu's filled 4f levels too high, which narrows the gap of a compound of divalent Eu or closes it, and its volume can be 5% too small. It also binds trivalent Eu too weakly, by about 0.6 eV for each Eu atom beyond its usual error, in our test against measurement.", "r²SCAN+rVV10 can choose the wrong magnetic order, or give one to a crystal that really has none."], "caution": "The crystal's structure or ground state is in some doubt; see the notes after the results.", "structure": {"cell": {"a": 7.596, "b": 8.03, "c": 10.493, "alpha": 104.2, "beta": 101.05, "gamma": 92.85}, "sites": [["N", "2i", 0.163, 0.1138, 0.1783], ["H", "2i", 0.1258, 0.1281, 0.2723], ["H", "2i", 0.1379, 0.3701, 0.1865], ["H", "2i", 0.1847, 0.8558, 0.1684], ["H", "2i", 0.2646, 0.6775, 0.9701], ["H", "2i", 0.3291, 0.059, 0.8526], ["H", "2i", 0.302, 0.6048, 0.3464], ["H", "2i", 0.3129, 0.6061, 0.2001], ["H", "2i", 0.3812, 0.6928, 0.7793], ["H", "2i", 0.4623, 0.6936, 0.6524], ["Eu", "2i", 0.3028, 0.3168, 0.6282], ["C", "2i", 0.009, 0.0011, 0.4285], ["C", "2i", 0.0472, 0.5008, 0.4407], ["C", "2i", 0.1778, 0.2516, 0.1302], ["C", "2i", 0.2014, 0.9563, 0.1179], ["C", "2i", 0.2416, 0.2349, 0.0127], ["C", "2i", 0.258, 0.931, 0.9963], ["C", "2i", 0.2724, 0.3908, 0.9624], ["C", "2i", 0.2814, 0.0746, 0.9456], ["C", "2i", 0.477, 0.9526, 0.5521], ["O", "2i", 0.0446, 0.4694, 0.6621], ["O", "2i", 0.0581, 0.1257, 0.6662], ["O", "2i", 0.094, 0.1365, 0.4205], ["O", "2i", 0.2103, 0.472, 0.4559], ["O", "2i", 0.2278, 0.5315, 0.0266], ["O", "2i", 0.2901, 0.7774, 0.9276], ["O", "2i", 0.3434, 0.3735, 0.8622], ["O", "2i", 0.3588, 0.6686, 0.2943], ["O", "2i", 0.385, 0.0258, 0.6316], ["O", "2i", 0.4376, 0.6224, 0.7121], ["O", "2i", 0.4637, 0.1919, 0.4519]], "relaxed_in": "r²SCAN+rVV10", "starting_structure": "a measured one from the Crystallography Open Database"}, "values": {"band_gap_eV": 2.82, "gap_type": "direct", "valence_top_at": "zone-boundary point k = (0.5, 0, 0)", "conduction_bottom_at": "zone-boundary point k = (0.5, 0, 0)", "least_direct_gap_eV": 2.82, "band_gap_with_spin_orbit_eV": null}, "ground_state": {"method": "r²SCAN+rVV10", "program": "dft", "energy_above_hull_meV_per_atom": 115, "band_gap_eV": 0.5, "magnetic_order": "ferromagnetic", "kind_of_order_is_decided_in_this_method": false}, "notes_on_the_results": {"notes": ["Both edges belong to the majority spin.", "The conduction bands are as low at the zone-boundary point k = (0.5, 0, −0.5), to within 0.01 eV.", "The remaining notes are on the crystal's structure and ground state.", "Its Eu has a moment of about 6 μB, which marks it as trivalent, or nearly so. The real trivalent ion has no moment in its ground state, since its orbital moment, which is left out here, cancels its spin. r²SCAN+rVV10 also puts its one empty majority-spin 4f level at or just above the Fermi level, which closes any real gap or makes it far too narrow.", "The magnetic order is undecided, since the lowest states are too close to rank with confidence."]}, "run_times": {"this_property": ["HSE06 single point with band energies (62 atoms, 18 k-points, bands at 6 k-points, spin-polarised): 77 s on 32 vCPUs (AMD EPYC)."]}}